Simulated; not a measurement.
{"formula": "Sr3TiV2O9", "space_group": "C2", "property": "band gap", "method": {"name": "HSE06, without phonons or spin–orbit coupling", "program": "dft", "known_error": "In our tests on seven magnetic oxides of Ti or V, HSE06's gap was 0.9 to 2.2 eV wider than the measured one."}, "notes": ["Whether the gap is direct is judged in the zone of the magnetic cell, which is twice as large as the crystal's primitive cell and folds its bands.", "HSE06 can hold up moments and open a false gap in a compound that is really a metal, as many with one d electron or a mixed valence are.", "The remaining notes are on the crystal's structure and ground state.", "r²SCAN+U can choose the wrong magnetic order, or give one to a crystal that really has none.", "A U can give moments to a compound with one d electron that really has none, as it does the metal SrVO₃, and VO₂, whose ions really pair.", "With a U, an order of the d orbitals can distort a crystal far more than it really does."], "values": {"band_gap_eV": 1.91, "gap_type": "indirect", "least_direct_gap_eV": 2.02, "sizes_of_the_largest_moments_within_atomic_spheres_μB": {"V": 0.76}}, "structure": {"cell": {"a": 9.55, "b": 5.457, "c": 6.714, "beta": 90.93}, "sites": [["Sr", "2a", 0, 0, 0], ["Sr", "4c", 0.1663, 0.5008, 0.3333], ["Ti", "2b", 0, 0.9963, 0.5], ["V", "4c", 0.1662, 0.5019, 0.8354], ["O", "2a", 0, 0.4944, 0], ["O", "4c", 0.0849, 0.7584, 0.6698], ["O", "4c", 0.088, 0.2653, 0.6681], ["O", "4c", 0.1639, 0.0075, 0.3325], ["O", "4c", 0.2491, 0.7303, 0.0007]], "relaxed_in": "r²SCAN+U (U = 1.4 eV on Ti and 1 eV on V)", "starting_structure": "a calculated one from the Alexandria database"}, "ground_state": {"method": "r²SCAN+U", "program": "dft", "energy_above_hull_meV_per_atom": 1, "band_gap_eV": 0.53, "magnetic_order": "antiferromagnetic"}, "notes_on_the_results": {"notes": ["The remaining notes are on the crystal's structure and ground state.", "The crystal's relaxation began in space group P-3m1 with 15 atoms in the primitive cell, and didn't keep that symmetry."]}, "run_times": {"this_property": ["HSE06 single point with band energies (30 atoms, 18 k-points, bands at 10 k-points, spin-polarised): 1.8 min on 16 vCPUs (AMD EPYC)."]}}